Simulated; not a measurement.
{"formula": "La2RhZn", "space_group": "P2/m", "property": "Bader charges", "method": {"name": "r²SCAN, with Bader's analysis of the density", "program": "our DFT code", "known_error": "In our tests on over 100 crystals, our DFT code's and VASP's mean charges of an element differed by 0.01 e in the median, and by about 0.3 e at most, in perchlorates, where our DFT code's match a calculation with all the electrons."}, "notes": ["A Bader charge is not an oxidation state: in a salt it's usually smaller, and in an alloy it also counts how the atoms share the space.", "Our own script averages the atoms' charges, and gives any maximum of the density on a bond between two like atoms of a non-metal or metalloid to those atoms.", "Electrons between the atoms, as in an electride, count as an atom's unless the density has a maximum there."], "structure": {"cell": {"a": 3.829, "b": 3.759, "c": 7.034, "beta": 97.82}, "sites": [["La", "2m", 0.4179, 0, 0.2327], ["Rh", "1b", 0, 0.5, 0], ["Zn", "1f", 0, 0.5, 0.5]], "relaxed_in": "r²SCAN", "starting_structure": "a calculated one from the Alexandria database"}, "values": {"mean_charges_e": {"La": 1.22, "Rh": -1.5, "Zn": -0.95}, "mean_basin_volumes_Å3": {"La": 23.5, "Rh": 27.2, "Zn": 26.2}}, "ground_state": {"method": "r²SCAN", "program": "our DFT code", "energy_above_hull_meV_per_atom": 73, "magnetic_order": "none"}, "notes_on_the_results": {"notes": ["The remaining notes are on the crystal's structure and ground state.", "Another structure of this formula, one from Alexandria in space group P2_1/m, lies 52 meV per atom below the crystal."]}, "run_times": {"this_property": ["Our DFT code, r²SCAN single point with Bader charges (4 atoms, 2,184 k-points): 56 s on 16 vCPUs (Intel Xeon)."]}}